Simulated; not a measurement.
{"formula": "Sr2SiS4", "space_group": "P2_1/m", "property": "point defect", "of": {"defect": "Si vacancy"}, "method": {"name": "HSE06 supercell at one k-point, with the atoms held where r²SCAN left them after a search in PBEsol, and corrected for its size", "program": "VASP 6.6.1, with our DFT code for the band gap and the permittivities, and pydefect 0.10.1 for the correction", "known_error": "This sort of defect wasn't checked systematically, but donors' levels deeper than 0.1 eV were 0.3 eV from measured ones on average, and anion vacancies' 0.5 eV."}, "notes": ["At a charge of −2 or above, the vacancy's holes can bond the anions around it in many ways. So further starting structures brought those anions together, or moved one towards the empty site. The most promising new structures, if any, were also relaxed in r²SCAN, and count where it finds them clearly lower. A still lower one isn't ruled out.", "Only the nearest neighbours are listed, so longer bonds may be left out.", "The remaining notes are on the crystal's structure and ground state.", "The gap in r²SCAN is typically 20 to 30% too narrow, by our tests."], "caution": "Some of these results are doubtful; see the notes after them.", "values": {"host_band_gap_eV": 3.97, "stable_charges": [2, 0, -2, -4], "transition_levels": [{"charges": "+2/0", "above_valence_band_eV": 1.49, "below_conduction_band_eV": 2.48}, {"charges": "0/-2", "above_valence_band_eV": 1.61, "below_conduction_band_eV": 2.36}, {"charges": "-2/-4", "above_valence_band_eV": 2.48, "below_conduction_band_eV": 1.49}]}, "structure": {"cell": {"a": 6.602, "b": 6.659, "c": 8.261, "beta": 108.25}, "sites": [["Sr", "2e", 0.216, 0.25, 0.0482], ["Sr", "2e", 0.2751, 0.25, 0.5707], ["Si", "2e", 0.7788, 0.25, 0.2033], ["S", "2e", 0.5827, 0.25, 0.3644], ["S", "2e", 0.6134, 0.25, 0.9382], ["S", "4f", 0.0101, 0.5016, 0.737]], "relaxed_in": "r²SCAN", "starting_structure": "a calculated one from the Materials Project"}, "ground_state": {"method": "r²SCAN", "program": "our DFT code", "energy_above_hull_meV_per_atom": 0, "magnetic_order": "none"}, "notes_on_the_results": {"notes": ["By its imaginary polar vibration the perfect crystal would distort at 0 K, and these numbers are for the undistorted form.", "Charges from +2 to −4 were calculated, in a supercell of 56 atoms whose images lie 11.0 Å apart. There, at one mean-value k-point, away from Γ, VASP relaxed 49 defect structures with PBEsol, and then, with r²SCAN, the best at each charge that the defect held. A relaxation stops, often at its first step in the second functional, once it is predicted to gain under 4 meV more in the first or 8 meV in the second, and that gain is counted. One that runs out of steps may have up to 50 meV left. The size correction (after Kumagai and Oba) uses a static permittivity taken as 9 to 127 by axis. In our DFT code's perturbation theory with r²SCAN a polar vibration is imaginary, at 31i cm⁻¹, so the crystal has no static permittivity of its own, and that vibration is taken as real and very soft.", "VASP then ran HSE06 on seven of the defect's structures and on the perfect cell, with the atoms held. Those are the states that were stable in r²SCAN or might become so, and the hybrid hasn't tested any other charge. The valence-band top is the perfect cell's highest level, moved by r²SCAN's step from its k-point to the true top, and the gap of 4.0 eV is HSE06's by our DFT code.", "As the Fermi level rises through the gap, the defect's charge goes from +2 to 0, then −2, then −4. (+2/0) lies 1.49 eV above the valence-band top and 2.48 eV below the conduction-band bottom. It takes more than one electron at once (negative U), and there the charge +1 lies 0.21 eV higher. (0/−2) lies 1.61 eV above the valence-band top and 2.36 eV below the conduction-band bottom. It takes more than one electron at once (negative U), and there the charge −1 lies 0.64 eV higher. (−2/−4) lies 2.48 eV above the valence-band top and 1.49 eV below the conduction-band bottom. It takes more than one electron at once (negative U), and there the charge −3 lies 0.31 eV higher.", "Counting from the valence-band top, the study from r²SCAN's energies, in the same gap, has (+2/0) at 1.39 eV; (0/−2) at 1.51 eV; (−2/−4) at 2.43 eV.", "At a charge of −4, its 4 nearest S (at first 2.12 Å away) move about 0.35 Å outwards. At a charge of −2, its 4 nearest S (at first 2.12 Å away) move by up to 0.5 Å outwards and 0.3 Å inwards, and two S have formed a bond of 2.11 Å. At a charge of 0, one S atom nearby moves 1.3 Å towards the site, and then has 2 S at 2.04 to 2.09 Å. At a charge of +2, one S atom nearby moves 1.9 Å, and then has 2 S at 2.04 to 2.08 Å, while one other S atom moves 1.7 Å towards the site, and 4 atoms have between them formed 3 S–S bonds of 2.04 to 2.08 Å.", "HSE06 often makes so wide a gap too narrow, by a few tenths of an eV or, in the widest, by over 2 eV, so levels may lie further from one edge or both than is given, and one just inside the true gap may be missed.", "The remaining notes are on the crystal's structure and ground state.", "Learned potentials relaxed some other structures of this formula and put them higher, and DFT didn't calculate them, so one may still be lower."]}, "run_times": {"this_property": ["Our DFT code, r²SCAN single point (14 atoms, 24 k-points): 12 s on 4 vCPUs (AMD EPYC).", "Our DFT code, HSE06 single point with band energies (14 atoms, 3×3×3 k-mesh, bands at 2 k-points): 55 s on 16 vCPUs (AMD EPYC).", "Our DFT code, r²SCAN single point with band energies (14 atoms, 60 k-points, bands at 4 k-points): 15 s on 4 vCPUs (AMD EPYC).", "Our DFT code, r²SCAN DFPT Γ-point phonons, permittivity and Born charges with their ground state (14 atoms, 24 k-points, further k-points of its own for the field's response): 31 s on 16 vCPUs (AMD EPYC).", "Our DFT code, r²SCAN DFPT Γ-point phonons with their ground state (14 atoms, 96 k-points): 46 s on 16 vCPUs (AMD EPYC).", "pydefect, finite-size charge corrections, 49 runs: 2 to 4 s each on 4 vCPUs, summing to 2.3 min.", "Its runs, timed or not, include those on the perfect crystal, and the semilocal search for the defect's structures."]}}